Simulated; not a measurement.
{"formula": "MgAl2SiN4", "space_group": "I-42m", "property": "second-order optical susceptibility", "method": {"name": "r²SCAN perturbation theory to third order, for the electrons at low frequency with the ions held", "program": "The DFT code for the response for the crystal's structure, with our own scripts for the figures over directions", "known_error": "In our tests on 17 crystals with gaps over 1.5 eV in r²SCAN, a main entry was typically 15% from the one measured with infrared light and at worst 3 times it, in NaNO₂, and small entries were far rougher."}, "notes": ["The response has local fields but no excitons, and keeps r²SCAN's own gap, which is about 3.8 eV on its k-mesh, though a mesh can miss the band edges.", "d is half of χ⁽²⁾, in Voigt's notation with x, y and z along a, b and c. Symmetry, and Kleinman's at low frequency, gives the entries that aren't listed, and all change sign in the inverted crystal.", "A powder's d is Kurtz and Perry's root mean square over orientations, which ignores phase matching. The largest d is a size, without its sign.", "Miller's ratio is the powder's d over the cube of the mean linear susceptibility.", "The remaining notes are on the crystal's structure and ground state.", "The gap in r²SCAN is typically 20 to 30% too narrow, by our tests."], "values": {"powder_d_pm_per_V": 0.27, "largest_d_with_pump_and_harmonic_polarised_alike_pm_per_V": 0.36, "light_polarised_for_that_d": "at θ = 55° from z and φ = 45° from x", "d_pm_per_V": {"d14": -0.32}, "refractive_indices_for_light_polarised": {"across c": 2.049, "along c": 2.084}, "miller_ratio_pm_per_V": 0.008}, "structure": {"cell": {"a": 4.466, "c": 8.417}, "sites": [["Mg", "2a", 0, 0, 0], ["Al", "4d", 0, 0.5, 0.25], ["Si", "2b", 0, 0, 0.5], ["N", "8i", 0.2211, 0.2211, 0.3737]], "relaxed_in": "r²SCAN", "starting_structure": "a calculated one from the Alexandria database"}, "ground_state": {"method": "r²SCAN", "program": "dft", "energy_above_hull_meV_per_atom": 43, "magnetic_order": "none"}, "notes_on_the_results": {"notes": ["The structure was relaxed with older ones."]}, "run_times": {"this_property": ["r²SCAN DFPT Raman tensors and χ⁽²⁾ with their ground state (8 atoms, 4×4×4 k-mesh, further k-points of its own for the field's response): 61 s on 16 vCPUs (Intel Xeon)."]}}